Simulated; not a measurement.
{"formula": "Nb4Zn2C", "space_group": "Fd-3m", "property": "shifts of the vibrations at Γ with pressure", "method": {"name": "harmonic modes at Γ, from force constants by perturbation theory in r²SCAN, in cells with 2% less and more volume, with the shape and atoms relaxed", "program": "The DFT code, with our own scripts for the modes and their slopes", "known_error": "In our only test on a metal, Sb, the slope was nearly twice the measured one, while in 14 insulators without moments, half of 62 measured slopes, all under 10 cm⁻¹ per GPa, were met within 0.4."}, "notes": ["A Grüneisen parameter is −d ln ν/d ln V, and a slope is that times the frequency over the bulk modulus, both at zero pressure and 0 K.", "In our tests, two codes' Grüneisen parameters differed by up to 0.15 for lines above 170 cm⁻¹, and mostly by up to 0.4 for those from 90 to 150, and none under 90 was compared. For a line near 90 cm⁻¹ that pressure softens fast, they were −5.9 and −4.4.", "In our tests on 20 non-magnetic metals in r²SCAN, 1.5 times the k-points along each axis changed the highest line's Grüneisen parameter by 3% or less in 18, and by 10 and 14% in the other two.", "The k-points can move a metal's low modes far: in our tests a denser mesh raised one by half in one metal, and made a large imaginary one real in another."], "caution": "Some of these results are doubtful; see the notes after them.", "structure": {"origin_choice": 2, "cell": {"a": 11.873}, "sites": [["Nb", "16c", 0, 0, 0], ["Nb", "48f", 0.4352, 0.125, 0.125], ["Zn", "32e", 0.2141, 0.2141, 0.2141], ["C", "16d", 0.5, 0.5, 0.5]], "relaxed_in": "r²SCAN", "starting_structure": "a calculated one from the Materials Project"}, "values": {"highest_mode_slope_cm-1_per_GPa": 4.7, "highest_mode_gruneisen_parameter": 1.57, "least_gruneisen_parameter_of_modes_from_50_cm-1": 0.7, "modes": [{"frequency_cm-1": 73, "symmetry": "A2u", "allowed_in": "neither Raman nor infrared", "gruneisen_parameter": 2.1, "slope_cm-1_per_GPa": 0.8, "kinetic_energy_and_motion": "Zn 54%, Nb 46%"}, {"frequency_cm-1": 77, "symmetry": "T1u", "allowed_in": "infrared", "gruneisen_parameter": 1.7, "slope_cm-1_per_GPa": 0.7, "kinetic_energy_and_motion": "Zn 54%, Nb 46%"}, {"frequency_cm-1": 77, "symmetry": "Eu", "allowed_in": "neither Raman nor infrared", "gruneisen_parameter": 0.7, "slope_cm-1_per_GPa": 0.3, "kinetic_energy_and_motion": "Nb 76%, Zn 23%"}, {"frequency_cm-1": 117, "symmetry": "T2u", "allowed_in": "neither Raman nor infrared", "gruneisen_parameter": 1.9, "slope_cm-1_per_GPa": 1.1, "kinetic_energy_and_motion": "Nb 57%, Zn 43%"}, {"frequency_cm-1": 128, "symmetry": "Eu", "allowed_in": "neither Raman nor infrared", "gruneisen_parameter": 1.9, "slope_cm-1_per_GPa": 1.2, "kinetic_energy_and_motion": "Nb 86%"}, {"frequency_cm-1": 130, "symmetry": "Eg", "allowed_in": "Raman", "gruneisen_parameter": 1.6, "slope_cm-1_per_GPa": 1.1, "kinetic_energy_and_motion": "Nb 98%"}, {"frequency_cm-1": 134, "symmetry": "T1u", "allowed_in": "infrared", "gruneisen_parameter": 1.6, "slope_cm-1_per_GPa": 1.1, "kinetic_energy_and_motion": "Nb 67%, Zn 32%"}, {"frequency_cm-1": 139, "symmetry": "T2g", "allowed_in": "Raman", "gruneisen_parameter": 1.1, "slope_cm-1_per_GPa": 0.8, "kinetic_energy_and_motion": "Zn 66%, Nb 34%"}, {"frequency_cm-1": 152, "symmetry": "T2g", "allowed_in": "Raman", "gruneisen_parameter": 1.7, "slope_cm-1_per_GPa": 1.3, "kinetic_energy_and_motion": "Nb 94%"}, {"frequency_cm-1": 154, "symmetry": "T1g", "allowed_in": "neither Raman nor infrared", "gruneisen_parameter": 1.4, "slope_cm-1_per_GPa": 1.1, "kinetic_energy_and_motion": "Nb 56%, Zn 44%"}, {"frequency_cm-1": 155, "symmetry": "A2u", "allowed_in": "neither Raman nor infrared", "gruneisen_parameter": 2.4, "slope_cm-1_per_GPa": 1.9, "kinetic_energy_and_motion": "Nb 99%"}, {"frequency_cm-1": 166, "symmetry": "A1g", "allowed_in": "Raman", "gruneisen_parameter": 1.8, "slope_cm-1_per_GPa": 1.6, "kinetic_energy_and_motion": "Zn 65%, Nb 35%"}, {"frequency_cm-1": 166, "symmetry": "T1u", "allowed_in": "infrared", "gruneisen_parameter": 1.0, "slope_cm-1_per_GPa": 0.9, "kinetic_energy_and_motion": "Nb 95%"}, {"frequency_cm-1": 175, "symmetry": "T1g", "allowed_in": "neither Raman nor infrared", "gruneisen_parameter": 2.68, "slope_cm-1_per_GPa": 2.4, "kinetic_energy_and_motion": "Nb 96%"}, {"frequency_cm-1": 179, "symmetry": "T2u", "allowed_in": "neither Raman nor infrared", "gruneisen_parameter": 1.0, "slope_cm-1_per_GPa": 0.9, "kinetic_energy_and_motion": "Nb 94%"}, {"frequency_cm-1": 192, "symmetry": "T2g", "allowed_in": "Raman", "gruneisen_parameter": 1.73, "slope_cm-1_per_GPa": 1.7, "kinetic_energy_and_motion": "Zn 92%"}, {"frequency_cm-1": 199, "symmetry": "T1u", "allowed_in": "infrared", "gruneisen_parameter": 1.86, "slope_cm-1_per_GPa": 1.9, "kinetic_energy_and_motion": "Nb 83%, Zn 16%"}, {"frequency_cm-1": 200, "symmetry": "Eg", "allowed_in": "Raman", "gruneisen_parameter": 1.87, "slope_cm-1_per_GPa": 1.9, "kinetic_energy_and_motion": "Zn 98%"}, {"frequency_cm-1": 206, "symmetry": "A1g", "allowed_in": "Raman", "gruneisen_parameter": 1.56, "slope_cm-1_per_GPa": 1.6, "kinetic_energy_and_motion": "Nb 65%, Zn 35%"}, {"frequency_cm-1": 217, "symmetry": "T2u", "allowed_in": "neither Raman nor infrared", "gruneisen_parameter": 1.11, "slope_cm-1_per_GPa": 1.2, "kinetic_energy_and_motion": "Nb 87%"}, {"frequency_cm-1": 231, "symmetry": "T2g", "allowed_in": "Raman", "gruneisen_parameter": 1.97, "slope_cm-1_per_GPa": 2.3, "kinetic_energy_and_motion": "Nb 85%"}, {"frequency_cm-1": 232, "symmetry": "T1g", "allowed_in": "neither Raman nor infrared", "gruneisen_parameter": 1.46, "slope_cm-1_per_GPa": 1.7, "kinetic_energy_and_motion": "Zn 52%, Nb 48%"}, {"frequency_cm-1": 234, "symmetry": "T1u", "allowed_in": "infrared", "gruneisen_parameter": 1.46, "slope_cm-1_per_GPa": 1.7, "kinetic_energy_and_motion": "Nb 70%, Zn 30%"}, {"frequency_cm-1": 245, "symmetry": "Eu", "allowed_in": "neither Raman nor infrared", "gruneisen_parameter": 1.94, "slope_cm-1_per_GPa": 2.4, "kinetic_energy_and_motion": "Zn 64%, Nb 36%"}, {"frequency_cm-1": 250, "symmetry": "T2g", "allowed_in": "Raman", "gruneisen_parameter": 1.58, "slope_cm-1_per_GPa": 2.0, "kinetic_energy_and_motion": "Nb 78%, Zn 22%"}, {"frequency_cm-1": 257, "symmetry": "T2u", "allowed_in": "neither Raman nor infrared", "gruneisen_parameter": 1.79, "slope_cm-1_per_GPa": 2.3, "kinetic_energy_and_motion": "Nb 54%, Zn 45%"}, {"frequency_cm-1": 263, "symmetry": "A2u", "allowed_in": "neither Raman nor infrared", "gruneisen_parameter": 1.75, "slope_cm-1_per_GPa": 2.3, "kinetic_energy_and_motion": "Nb 54%, Zn 45%"}, {"frequency_cm-1": 294, "symmetry": "T1u", "allowed_in": "infrared", "gruneisen_parameter": 1.7, "slope_cm-1_per_GPa": 2.5, "kinetic_energy_and_motion": "Nb 58%, Zn 42%"}, {"frequency_cm-1": 495, "symmetry": "T2u", "allowed_in": "neither Raman nor infrared", "gruneisen_parameter": 2.04, "slope_cm-1_per_GPa": 5.1, "kinetic_energy_and_motion": "C 91%; stretches Nb–C"}, {"frequency_cm-1": 540, "symmetry": "T1u", "allowed_in": "infrared", "gruneisen_parameter": 1.74, "slope_cm-1_per_GPa": 4.7, "kinetic_energy_and_motion": "C 92%; stretches Nb–C"}, {"frequency_cm-1": 567, "symmetry": "T1u", "allowed_in": "infrared", "gruneisen_parameter": 1.56, "slope_cm-1_per_GPa": 4.5, "kinetic_energy_and_motion": "C 99%; stretches Nb–C"}, {"frequency_cm-1": 579, "symmetry": "A2u", "allowed_in": "neither Raman nor infrared", "gruneisen_parameter": 1.48, "slope_cm-1_per_GPa": 4.3, "kinetic_energy_and_motion": "C 100%; stretches Nb–C"}, {"frequency_cm-1": 595, "symmetry": "Eu", "allowed_in": "neither Raman nor infrared", "gruneisen_parameter": 1.57, "slope_cm-1_per_GPa": 4.7, "kinetic_energy_and_motion": "C 99%; stretches Nb–C"}], "bulk_modulus_GPa": 198}, "ground_state": {"method": "r²SCAN", "program": "dft", "energy_above_hull_meV_per_atom": 74, "magnetic_order": "none"}, "notes_on_the_results": {"notes": ["If it's really a metal, free electrons largely hide the infrared lines.", "Its harmonic spectrum, by frozen waves, has a mode of 18i cm⁻¹ at X, so the crystal may distort at 0 K, and all of this is for the undistorted structure."]}, "run_times": {"this_property": ["r²SCAN relaxation in a fixed cell, 3 runs (28 atoms, 6×6×6 k-mesh, 3 steps): 16 to 19 s each on 16 vCPUs (AMD EPYC), summing to 52 s.", "r²SCAN DFPT Γ-point phonons with their ground state, 3 runs (28 atoms, 6×6×6 k-mesh): 66 to 72 min each on 16 vCPUs (AMD EPYC), summing to 3.5 h.", "Together these used 56 vCPU-hours."]}}